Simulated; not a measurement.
{"formula": "La3Ni8Al", "space_group": "R3m", "property": "optical response and colour of a metal", "method": {"name": "r²SCAN", "program": "dft", "known_error": "In our tests on 21 metals, its reflectance near 633 nm missed the measured one by 4 percentage points in the median, but by 19 to 28 in copper, TiN and AuAl₂, and in an earlier test by 38 in VN."}, "notes": ["The spectrum is that of independent particles, without local fields or spin–orbit coupling. The free electrons' damping isn't calculated, but taken as 0.1 eV. The transitions between bands are smeared by 0.1 eV, and their lifetimes, which would smooth peaks and dips, are left out.", "A reflectance is a flat surface's at normal incidence, and the colour is that of its mirror reflection in daylight. They and ε are means over polarisations. The film is free-standing and has that mean ε, and the sunlight is AM1.5G. The sphere is far smaller than the wavelength, and a value for a range is a mean over photon energy.", "r²SCAN misplaces the f levels of La, so the transitions from or to them are unreliable.", "The lowest plasmon is taken as the first energy at which ε₁ rises through zero with an ε₂ under 2, or under 5 if that zero is sharp. The strongest peak of energy loss can lie far higher. Over 8 eV ε₁ often grazes zero, so the plasmon can be many eV wide, and another zero could have counted. Its energy hasn't been tested against measurement."], "structure": {"cell": {"a": 5.053, "c": 24.89}, "sites": [["La", "3a", 0, 0, 0], ["La", "3a", 0, 0, 0.1271], ["La", "3a", 0, 0, 0.5118], ["Ni", "3a", 0, 0, 0.3149], ["Ni", "3a", 0, 0, 0.8158], ["Ni", "9b", 0.167, 0.833, 0.903], ["Ni", "9b", 0.1695, 0.8305, 0.3955], ["Al", "3a", 0, 0, 0.6357]], "relaxed_in": "r²SCAN", "starting_structure": "a calculated one from the Alexandria database"}, "values": {"unscreened_plasma_energy_of_free_electrons_eV": 2.28, "least_unscreened_plasma_energy_over_polarisations_eV": 1.72, "polarisation_of_plasmon_and_onset": "across c", "lowest_plasmon_eV": 13.1, "interband_onset_eV": null, "reflectance_percent": {"450 nm": 53, "550 nm": 54, "633 nm": 55, "650 nm": 55}, "permittivity_at_633_nm": {"ε1": 2.5, "ε2": 25}, "interband_ε2": {"0.5 eV": 68, "0.75 eV": 45, "1 eV": 47, "1.25 eV": 40, "1.5 eV": 28, "2 eV": 25, "3 eV": 18, "5 eV": 10}, "colour_CIELAB": {"L*": 79, "a*": 0, "b*": 2, "C*": 2}, "sunlight_absorbed_by_an_opaque_piece_percent": 41, "daylight_through_a_10_nm_film_percent": 20, "width_of_hyperbolic_range_eV": 0.0, "absorption_of_a_small_sphere_in_water_um2_per_um3": {"400 to 700 nm": 13, "700 to 1350 nm": 4.3}, "mean_interband_ε2_from_800_to_2500_nm": 43}, "ground_state": {"method": "r²SCAN", "program": "dft", "energy_above_hull_meV_per_atom": 79, "magnetic_order": "none"}, "notes_on_the_results": {"notes": ["The free electrons' plasma energy is 2.28 eV (2.5 across c and 1.7 along c). The plasmon is given for light polarised across c, where the crystal conducts best. That polarisation's ε₁ first rises through zero at 0.65 eV, but with an ε₂ of 47 that is too damped to count as a plasmon. The lowest zero that is sharp, or has little loss, is the plasmon at 13.10 eV.", "For light polarised across c, the ε₂ of the transitions between bands is already over 1 at 0.3 eV, the lowest energy that is looked at, so no onset is given. A clear window, in which it stays under 1 just above the plasmon, is looked for only where the plasmon lies under 5 eV.", "The absorption of a small sphere of it in water has no strong, clear peak between 0.5 and 5 eV, but rises to 53 μm² per μm³ by 5 eV. The sphere's plasmon needs ε₁ near −3.5 and a small ε₂.", "From 0.3 eV, the lowest energy that is looked at, to 0.64 eV, ε₁ is negative for one polarisation and positive for another, and that is the widest of several such stretches. But to count as hyperbolic it has to be larger in size than ε₂ in both, and no such range is 0.05 eV wide. Within that stretch it comes nearest at 0.45 eV, where ε is −30 + 87i across c and 13 + 82i along c."]}, "run_times": {"this_property": ["r²SCAN single point with independent-particle optics (12 atoms, 392 k-points, 225 bands, k·p interpolation between the k-points): 6.5 min on 4 vCPUs (Intel Xeon)."]}}